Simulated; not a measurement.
{"formula": "CdAlAsSe", "space_group": "R3m", "property": "point defect", "of": {"defect": "N on Se's site"}, "method": {"name": "r²SCAN+rVV10 supercell at one k-point, searched from several starting structures in PBEsol, corrected for its size, and set against HSE06's band edges", "program": "VASP 6.6.1, with our DFT code for the band edges and the permittivity, and pydefect 0.10.1 for the correction", "known_error": "Twenty-four acceptors' levels were 0.26 eV from measured ones on average, and mostly too deep; formation energies were 0.5 eV off for Schottky and Frenkel pairs, nearly all in halides, and a like calculation of neutral oxygen vacancies was 0.8 eV off."}, "notes": ["Charges from +1 to −1 were calculated, in a supercell of 48 atoms whose images lie 11.0 Å apart. There, at one mean-value k-point, away from Γ, VASP relaxed eight defect structures with PBEsol, and then, with r²SCAN+rVV10, the best at each charge that the defect held. A relaxation stops, often at its first step in the second functional, once it is predicted to gain under 4 meV more in the first or 8 meV in the second, and that gain is counted. One that runs out of steps may have up to 50 meV left. The size correction (after Kumagai and Oba) uses a static permittivity of 10.0 to 10.5 by axis.", "N₂ is taken as no richer than at 1000 K and 1 bar, and all else is at 0 K.", "Only the nearest neighbours are listed, so longer bonds may be left out.", "The remaining notes are on the crystal's structure and ground state.", "The gap in r²SCAN+rVV10 is typically 20 to 30% too narrow, by our tests."], "caution": "Some of these results are doubtful; see the notes after them.", "values": {"host_band_gap_eV": 2.01, "stable_charges": [0, -1], "transition_levels": [{"charges": "0/-1", "above_valence_band_eV": 0.07, "below_conduction_band_eV": 1.93, "kind": "shallow acceptor"}], "formation_energy_with_fermi_level_at_valence_band_top_eV": {"0": 3.58, "-1": 3.65}, "formation_energy_with_fermi_level_in_mid_gap_eV": 2.65, "growth_for_these_energies": {"favours_the_defect": "most", "chemical_potentials_from_elements_at_0_K_eV": {"N": -2.24, "Se": -1.26}, "in_equilibrium_with": ["the phases into which the crystal would decompose, in its place", "solid AlN from the Materials Project", "solid CdAs from the Materials Project"]}}, "structure": {"cell": {"a": 4.104, "c": 20.663}, "sites": [["Cd", "3a", 0, 0, 0], ["Al", "3a", 0, 0, 0.4935], ["As", "3a", 0, 0, 0.1254], ["Se", "3a", 0, 0, 0.6105]], "relaxed_in": "r²SCAN+rVV10", "starting_structure": "a calculated one, made by putting other elements into a structure from the Materials Project or the Crystallography Open Database and relaxing it with the learned potential PET-OMat"}, "ground_state": {"method": "r²SCAN+rVV10", "program": "our DFT code", "energy_above_hull_meV_per_atom": 11, "magnetic_order": "none"}, "notes_on_the_results": {"notes": ["Aligned by the mean electrostatic potential, HSE06's valence-band top lies 0.24 eV below r²SCAN+rVV10's, and its conduction-band bottom 0.14 eV above r²SCAN+rVV10's, whose gap is 1.62 eV with the supercell's settings. Unless it is said below, a deep level stays put while those edges move, so its depth changes by that edge's shift.", "The level (0/−1) is shallow: no deeper state of its hole was found by a search that began in PBEsol, and a hydrogen-like model with a calculated band mass of 0.54 free-electron masses binds it by roughly 0.071 eV.", "At a charge of −1, it has 1 Al at 1.83 Å and 3 Cd at 2.21 Å, where Se had 1 Al at 2.42 Å and 3 Cd at 2.64 Å.", "These energies put the crystal 11 meV per atom above its competing phases of other formulas, which is within the functional's error, so it is taken as level with them, which narrows the chemical potentials' range or fixes them.", "With the Fermi level at the valence-band top, the formation energy is 4.72 eV at a charge of +1. By these runs that charge is never stable, and in a larger cell the defect may not keep it."]}, "run_times": {"this_property": ["Our DFT code, r²SCAN single point, 2 runs (4 atoms): 6 s (108 k-points) and 7 s (400 k-points) on 4 vCPUs (Intel Xeon 6975P-C).", "Our DFT code, r²SCAN single point with band energies, 3 runs (4 atoms): from 4 s (108 k-points, bands at 3 k-points) to 10 s (108 k-points, bands at 68 k-points) on 4 vCPUs, summing to 21 s.", "Our DFT code, HSE06 single point (4 atoms, 108 k-points): 13 s on 16 vCPUs (AMD EPYC).", "Our DFT code, r²SCAN DFPT Γ-point phonons, permittivity and Born charges with their ground state (4 atoms, 196 k-points, 9×9×9 k-mesh for the density and further k-points of its own for the field's response): 78 s on 4 vCPUs (AMD EPYC).", "pydefect, finite-size charge corrections, 10 runs: 2 to 3 s each on 4 vCPUs, summing to 23 s.", "Its runs, timed or not, include those on the perfect crystal, and any on an element, but not those behind its hull of competing phases."]}}